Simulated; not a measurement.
{"title": "The residual resistivity of TiSi2 (C54) with C on sites of Si, 2.9 for each 100 of all its sites, which is 4% of its Si sites", "composition, at.%": {"Ti": 33.3, "Si": 63.8, "C": 2.9}, "the perfect crystal": "TiSi2 (C54), Fddd (70)", "series": ["The residual resistivity of TiSi2 (C54) with C on sites of Si", "The residual resistivity of TiSi2 (C54) with defects, about 3 for each 100 of all the crystal's sites", "The residual resistivity of silicides with C on sites of Si, about 3 for each 100 of all the crystal's sites"], "method": "The Kubo–Greenwood formula, summed by our own script on the levels and velocities of plane-wave PAW DFT in VASP 6.6.1, in r²SCAN, PBEsol and LDA, all on structures that PBEsol relaxed at 520 eV on 2×2×2 k-points. Each method has one self-consistent run on each cell, on 8 other inequivalent k-points, at 400 eV, with a Gaussian smearing of 0.1 eV and the PBE PAW datasets C, Si and Ti_pv. The runs have no spin, and no moments were tried. A periodic cell conducts perfectly by itself, so each one's conductivity, as a mean over directions, was summed with an added scattering rate η of 0.1 to 0.5 eV (a Lorentzian's half width), and fitted to 1/(ρ + aη) + cη. The result is the cells' mean ρ, and the extrapolation is our own. The atoms are at rest, so it leaves out phonons, as well as grain boundaries, surfaces, spin–orbit coupling and localisation beyond the cell.", "structures found by": "Three supercells of different shapes each had 70 Ti and 140 Si sites. In each, 6 random Si atoms were replaced by C. Each cell was shaken and relaxed on the learned potential PET-MAD, and PBEsol then relaxed its atoms and its cell. The disorder is frozen in, and wasn't annealed. We didn't calculate whether the crystal would hold so much, or would hold it in this form, so a real film may instead have other defects, clusters or a second phase.", "our tests": "We compared about 680 of our results with about 3 defects for each 100 sites, in PBEsol, with the dilute limit by another method and program, which they needn't match exactly. In hosts with ample carriers, about 530 defects with no spin gave a median of 0.99 times that limit, with four fifths between 0.78 and 1.22 times, and all between 0.3 and 2.5. Another 70 weak scatterers, whose limit is under 5 µΩ·cm, gave 0.8 to 2.3 times, and 34 that were run with spin 0.2 to 1.9. In semimetals and other hosts with few carriers, 46 gave 0.1 to 3.3 times. That leaves out the cases that we call unresolved and ten whose guests lay in another place, and no larger amount was compared. The functionals share these errors, so their spread is no bound on them.", "lab check": "This method narrowly passed its lab check on crystals. r²SCAN (or PBEsol, for three with moments) was off by a factor of 1.32 on average, where our limit for passing is 1.35, against the measured residual resistivities of 21 crystals with 2 to 26% of vacancies or solutes. It gave 0.6 to 1.3 times the measured value, but 3.5 times for one nitride whose perfect crystal is unstable. It put in the right order all ten pairs that differ only in amount, and whose measured values differ by over 20%. None had interstitials or exchanged atoms, and none was of NiAl, TiN, Ru, Mo, Rh or Ir.", "results": {"r²SCAN": {"the residual resistivity, in µΩ·cm": 30.3, "the same from each cell alone, µΩ·cm": [25.4, 34.7, 31.0], "the same from η of 0.2 to 0.6 eV, µΩ·cm": 33.4, "the same for the perfect crystal, which should give zero, µΩ·cm": 1.1, "states at the Fermi level, per eV and atom": 0.35, "the perfect crystal's states there": 0.36}, "PBEsol": {"the residual resistivity, in µΩ·cm": 29.4, "the same from each cell alone, µΩ·cm": [24.9, 33.5, 29.8], "the same from η of 0.2 to 0.6 eV, µΩ·cm": 32.7, "the same for the perfect crystal, which should give zero, µΩ·cm": 1.4, "states at the Fermi level, per eV and atom": 0.38, "the perfect crystal's states there": 0.39}, "LDA": {"the residual resistivity, in µΩ·cm": 29.5, "the same from each cell alone, µΩ·cm": [25.1, 33.5, 29.9], "the same from η of 0.2 to 0.6 eV, µΩ·cm": 33.0, "the same for the perfect crystal, which should give zero, µΩ·cm": 1.4, "states at the Fermi level, per eV and atom": 0.38, "the perfect crystal's states there": 0.4}}, "the methods' range, as % of their mean": 3, "the resistivity over the number of defects for each 100 of all the sites, µΩ·cm": {"r²SCAN": 11, "PBEsol": 10, "LDA": 10}, "each element's rough share of the states at the Fermi level within the atoms' spheres, in r²SCAN, %": {"Ti": 82, "Si": 17, "C": 1}, "the relaxed cells, in PBEsol": {"density, g/cm³": 4.17, "the perfect crystal's density, g/cm³": 4.18, "swelling over the perfect crystal with as many sites, % by volume (unsure by 0.5 points or more)": -1.2, "the largest principal strain of any cell against the perfect crystal, at equal volumes, % (unsure by up to 2 points)": 0.5, "rms move of the atoms from their sites, Å": 0.16, "shortest and typical distance from an atom of the first element to the nearest of the second, Å": {"C–C": [3.06, 4.68], "C–Ti": [2.18, 2.29], "C–Si": [1.89, 2.09], "Ti–Ti": [2.85, 3.13], "Ti–Si": [2.4, 2.52], "Si–Si": [2.37, 2.5]}}, "the first cell": {"vectors, Å": [[-4.734, -12.17, 4.186], [4.758, 4.098, 12.706], [-11.879, 8.15, 4.244]], "atoms, Å": [["C", -15.58, -3.46, 10.3], ["C", -1.44, -0.52, 10.78], ["C", -2.8, -1.34, 4.42], ["C", -8.33, -9.02, 6.51], ["C", -8.36, 8.75, 10.37], ["C", -6.89, 9.61, 13.01], ["Si", -3.56, -8.85, 6.34], ["Si", -14.01, -2.7, 12.94], ["Si", -2.37, -5.37, 8.43], ["Si", -3.6, -3.38, 6.35], ["Si", -3.54, -0.73, 6.31], ["Si", -2.35, -2.72, 8.4], ["Si", -2.35, 2.71, 8.46], ["Si", -1.12, 0.78, 6.32], ["Si", -1.23, 3.37, 6.33], ["Si", 0.05, 1.33, 8.45], ["Si", -4.73, -5.34, 12.67], ["Si", -3.55, -7.36, 10.54], ["Si", -3.54, -4.71, 10.55], ["Si", -2.35, -6.74, 12.67], ["Si", -2.3, -1.25, 12.56], ["Si", -1.17, -3.28, 10.52], ["Si", 0.02, -2.71, 12.65], ["Si", 0.02, 2.75, 12.72], ["Si", 1.31, 0.72, 10.46], ["Si", 1.18, 3.39, 10.6], ["Si", 2.37, 1.4, 12.66], ["Si", -2.35, -5.31, 16.94], ["Si", -1.14, -7.37, 14.81], ["Si", -1.17, -4.72, 14.8], ["Si", -4.66, -10.86, 4.35], ["Si", -4.74, -5.38, 4.19], ["Si", 1.2, -3.28, 14.78], ["Si", 1.2, -0.61, 14.76], ["Si", -2.37, -6.75, 4.2], ["Si", -1.16, -3.31, 2.05], ["Si", -1.15, -0.69, 2.04], ["Si", -11.82, 5.51, 8.4], ["Si", -4.79, -9.38, 8.45], ["Si", -5.92, 0.72, 6.32], ["Si", -5.9, 3.36, 6.33], ["Si", -4.72, 1.35, 8.44], ["Si", -9.46, -5.36, 12.65], ["Si", -3.54, 4.76, 6.33], ["Si", -8.29, -4.72, 10.57], ["Si", -2.37, 5.4, 8.46], ["Si", -7.13, -1.29, 12.69], ["Si", -5.93, -3.32, 10.57], ["Si", -5.94, -0.66, 10.58], ["Si", -4.72, -2.67, 12.66], ["Si", -4.75, 2.78, 12.7], ["Si", -3.57, 0.74, 10.6], ["Si", -3.54, 3.38, 10.58], ["Si", -2.41, 1.41, 12.72], ["Si", -2.37, 6.82, 12.71], ["Si", -1.19, 4.77, 10.57], ["Si", -5.89, -4.71, 14.82], ["Si", -0.03, 5.36, 12.68], ["Si", -4.71, -1.29, 16.92], ["Si", -3.55, -3.31, 14.8], ["Si", -3.54, -0.65, 14.78], ["Si", -2.34, -2.69, 16.89], ["Si", -7.12, -1.32, 4.23], ["Si", -1.15, 0.77, 14.77], ["Si", -1.16, 3.44, 14.82], ["Si", -4.78, -2.71, 4.25], ["Si", -4.65, 2.76, 4.13], ["Si", -3.58, 1.05, 2.09], ["Si", -2.26, 0.66, 4.19], ["Si", -7.14, -5.38, 8.43], ["Si", -5.89, -7.4, 6.29], ["Si", -5.95, -4.75, 6.32], ["Si", -4.75, -6.77, 8.42], ["Si", -4.75, -1.32, 8.46], ["Si", -8.3, 4.79, 6.35], ["Si", -12.96, -4.74, 10.58], ["Si", -7.11, 5.41, 8.48], ["Si", -11.84, -1.27, 12.72], ["Si", -10.67, -3.32, 10.62], ["Si", -10.7, -0.67, 10.58], ["Si", -9.54, -2.67, 12.78], ["Si", -9.5, 2.8, 12.68], ["Si", -8.32, 0.74, 10.57], ["Si", -8.3, 3.43, 10.57], ["Si", -7.13, 1.39, 12.7], ["Si", -7.07, 6.81, 12.69], ["Si", -5.92, 4.78, 10.59], ["Si", -5.84, 7.35, 10.6], ["Si", -4.74, 5.43, 12.7], ["Si", -9.47, -1.27, 16.94], ["Si", -8.29, -3.33, 14.82], ["Si", -8.29, -0.64, 14.81], ["Si", -7.09, -2.67, 16.93], ["Si", -7.12, 2.79, 16.93], ["Si", -5.94, 0.75, 14.82], ["Si", -5.93, 3.42, 14.81], ["Si", -4.75, 1.38, 16.94], ["Si", -9.51, 2.77, 4.22], ["Si", -3.56, 4.81, 14.82], ["Si", -3.56, 7.49, 14.82], ["Si", -7.11, 1.35, 4.21], ["Si", -11.85, -5.37, 8.44], ["Si", -10.69, -7.38, 6.34], ["Si", -10.67, -4.73, 6.34], ["Si", -9.51, -6.76, 8.45], ["Si", -9.49, -1.29, 8.46], ["Si", -8.31, -3.36, 6.34], ["Si", -8.31, -0.68, 6.34], ["Si", -7.14, -2.71, 8.47], ["Si", -7.11, 2.76, 8.45], ["Si", -13.08, 0.75, 10.58], ["Si", -1.19, -4.71, 6.29], ["Si", -11.87, 1.37, 12.69], ["Si", 0.0, -1.3, 8.36], ["Si", -10.68, 4.85, 10.54], ["Si", -10.71, 7.52, 10.49], ["Si", -9.48, 5.49, 12.66], ["Si", 2.3, 2.87, 8.47], ["Si", -13.08, -0.61, 14.81], ["Si", 0.01, -5.37, 12.68], ["Si", -10.7, 0.74, 14.84], ["Si", -10.69, 3.41, 14.79], ["Si", -9.5, 1.38, 16.95], ["Si", -9.5, 6.89, 16.89], ["Si", -8.32, 4.84, 14.79], ["Si", -8.31, 7.48, 14.74], ["Si", -7.12, 5.46, 16.92], ["Si", -7.17, 10.89, 16.87], ["Si", -6.0, 8.93, 14.73], ["Si", -10.6, -0.58, 19.09], ["Si", -9.51, 5.42, 4.23], ["Si", -14.23, -1.25, 8.47], ["Si", -8.3, 0.78, 19.09], ["Si", -13.06, -0.66, 6.33], ["Si", -11.88, -2.68, 8.5], ["Si", -11.88, 2.81, 8.44], ["Si", -10.69, 0.74, 6.33], ["Si", -10.69, 3.44, 6.32], ["Si", -9.5, 1.38, 8.45], ["Si", -9.47, 6.8, 8.41], ["Ti", -1.18, -6.04, 10.55], ["Ti", -2.37, -8.13, 8.44], ["Ti", -1.16, 1.94, 10.59], ["Ti", -2.27, -0.04, 8.59], ["Ti", -3.53, -6.04, 14.8], ["Ti", 0.0, 4.09, 8.46], ["Ti", -1.17, -1.96, 14.76], ["Ti", -2.35, -4.0, 12.66], ["Ti", -3.5, -1.94, 2.23], ["Ti", -0.04, 0.02, 12.51], ["Ti", -5.95, -10.15, 6.35], ["Ti", 2.36, 4.13, 12.71], ["Ti", -3.56, -6.07, 6.31], ["Ti", -4.72, -8.13, 4.21], ["Ti", -1.24, -1.95, 6.18], ["Ti", -2.37, -3.86, 4.19], ["Ti", 1.19, 2.06, 6.36], ["Ti", 0.28, 0.18, 3.93], ["Ti", -3.54, 6.11, 10.59], ["Ti", -4.73, 4.07, 8.46], ["Ti", -5.93, -1.98, 14.8], ["Ti", -7.11, -4.01, 12.7], ["Ti", -3.55, 2.08, 14.83], ["Ti", -4.76, 0.05, 12.7], ["Ti", -1.16, 6.19, 14.8], ["Ti", -2.37, 4.1, 12.7], ["Ti", -8.3, -6.18, 6.32], ["Ti", -4.67, -4.07, 17.02], ["Ti", -5.95, -2.02, 6.36], ["Ti", -7.13, -4.04, 4.19], ["Ti", -3.52, 1.99, 6.29], ["Ti", -4.7, -0.02, 4.21], ["Ti", -5.92, -6.05, 10.54], ["Ti", -7.16, -8.14, 8.31], ["Ti", -3.51, -1.95, 10.53], ["Ti", -4.76, -4.04, 8.45], ["Ti", -10.98, -2.21, 15.09], ["Ti", -11.87, -4.01, 12.78], ["Ti", -8.33, 2.09, 14.82], ["Ti", -9.51, 0.06, 12.7], ["Ti", -5.93, 6.17, 14.8], ["Ti", -7.12, 4.1, 12.7], ["Ti", -8.28, -1.96, 19.03], ["Ti", -4.78, 8.2, 12.72], ["Ti", -10.69, -2.0, 6.35], ["Ti", -7.13, 0.05, 16.94], ["Ti", -8.3, 2.06, 6.33], ["Ti", -4.74, 4.12, 16.93], ["Ti", -5.92, 6.1, 6.37], ["Ti", -7.12, 4.07, 4.24], ["Ti", -8.33, -2.0, 10.6], ["Ti", -9.51, -4.02, 8.47], ["Ti", -5.93, 2.06, 10.57], ["Ti", -7.11, 0.04, 8.45], ["Ti", 1.17, -1.97, 10.53], ["Ti", 0.01, -4.02, 8.42], ["Ti", -8.25, 10.2, 14.7], ["Ti", -9.14, 8.42, 12.38], ["Ti", -10.68, 2.12, 19.08], ["Ti", -11.87, -0.05, 16.95], ["Ti", -13.07, 2.09, 6.32], ["Ti", -9.49, 4.14, 16.91], ["Ti", -10.67, 6.25, 6.29], ["Ti", -7.13, 8.19, 16.89], ["Ti", -13.14, -2.07, 10.63], ["Ti", -14.29, -3.98, 8.57], ["Ti", -10.7, 2.09, 10.57], ["Ti", -11.88, 0.06, 8.46], ["Ti", -8.28, 6.26, 10.56], ["Ti", -9.5, 4.1, 8.45]]}, "run_times": ["relaxations with the learned potential PET-MAD, and not DFT, 4 runs (210 atoms): 32 to 225 s each on 4 vCPUs (AMD EPYC, Intel Xeon).", "PBEsol relaxation, in VASP, 7 runs (210 atoms): 850 to 6,395 s each on 32 vCPUs (AMD EPYC, Intel Xeon).", "r²SCAN single point with optical matrix elements, in VASP, 6 runs (210 atoms): 1,376 to 3,325 s each on 32 vCPUs (AMD EPYC, Intel Xeon).", "PBEsol single point with optical matrix elements, in VASP, 6 runs (210 atoms): 994 to 1,729 s each on 32 vCPUs (AMD EPYC, Intel Xeon).", "LDA single point with optical matrix elements, in VASP, 6 runs (210 atoms): 929 to 2,735 s each on 32 vCPUs (AMD EPYC, Intel Xeon)."]}